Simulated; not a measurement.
{"formula": "SnS", "space_group": "Cmcm", "property": "pair of antisites", "of": {"defect": "S and Sn on each other's sites", "charge": 0}, "method": {"name": "r²SCAN+rVV10 supercell, relaxed in a fixed cell", "program": "dft", "known_error": "It wasn't checked against measurement; in seven tests a larger cell changed it by up to 0.34 eV, and may change it by more where the two atoms aren't neighbours or leave their sites."}, "notes": ["Only the neutral defect was calculated, though in a crystal with a gap a charged one may cost less.", "The values leave out spin–orbit coupling.", "The remaining notes are on the crystal's structure and ground state.", "A real form can lie above another if it is made at high pressure or temperature. DFT can also misrank two forms, as r²SCAN puts rutile above anatase, and hcp Co above bcc."], "caution": "The crystal's structure or ground state is in some doubt; see the notes after the results.", "values": {"energy_to_exchange_two_nearby_atoms_eV": null}, "structure": {"cell": {"a": 4.062, "b": 11.565, "c": 4.063}, "sites": [["Sn", "4c", 0, 0.1251, 0.25], ["S", "4c", 0, 0.3476, 0.25]], "relaxed_in": "r²SCAN+rVV10", "starting_structure": "a measured one from the Crystallography Open Database"}, "ground_state": {"method": "r²SCAN+rVV10", "program": "dft", "energy_above_hull_meV_per_atom": 23, "magnetic_order": "none"}, "notes_on_the_results": {"notes": ["Its energy isn't settled. The crystal itself has a lower form, into which the defect lets it relax. With both atoms back on their own sites, the supercell of 60 atoms relaxes to 8 meV per atom under the crystal, or 0.47 eV in all. There Sn has moved furthest, by 0.16 Å, and to within 0.1 Å the space group is Cmc2_1. In a supercell of 60 atoms that repeats every 11.6 Å, the calculation gave 3.20 eV for the exchange of S–Sn (2.89 Å). The swap is set against the supercell relaxed without it, which lies 0.47 eV under the undistorted crystal. A lone swap's energy in this crystal may be very different, so nothing here counts as a value. A learned potential (PET-OMat) gave DFT its first guess.", "The remaining notes are on the crystal's structure and ground state.", "The crystal lies 23 meV per atom above another structure of this formula, a measured one (COD 8104281) in space group Pnma.", "In r²SCAN+rVV10, a gap as narrow as this crystal's is often half the real one, or less."]}, "run_times": {"this_property": ["The learned potential PET-OMat, relaxations of a supercell with an antisite pair (60 atoms, 2 defect positions): 60 s on 16 vCPUs (AMD EPYC).", "r²SCAN+rVV10 relaxation in a fixed cell, 3 runs (60 atoms, 8 k-points): from 49 s (5 steps) to 2.1 min (17 steps) on 16 vCPUs (AMD EPYC), summing to 4.3 min.", "r²SCAN+rVV10 single point, 6 runs (60 atoms): from 43 s (8 k-points, spin-polarised) to 1.9 min (36 k-points) on 16 vCPUs (AMD EPYC), summing to 7.2 min.", "r²SCAN+rVV10 single point, 2 runs (4 atoms): 9 s (120 k-points) and 13 s (540 k-points) on 4 vCPUs (AMD EPYC).", "Together these used 3.4 vCPU-hours.", "Its runs, timed or not, include those on the perfect crystal."]}}